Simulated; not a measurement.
{"fragment": "SiClI3", "formula": "SiClI3", "face": "IrSi(011)", "about": "Part of a network of reactions for the thermal atomic layer deposition of IrSi on itself. The slab was cut from the crystal at rev-vdW-DF2's lattice (a = 5.556, b = 3.295, c = 6.265 Å), and is 7.4 Å thick, with its lowest 50% of atoms held and Si outermost. In rev-vdW-DF2 it had the lowest surface energy, by only 1 to 3%, of 38 endings of 9 low-index faces that aren't polar, each in its smallest cell, at chemical potentials midway between those of the film's equilibria with its two neighbouring solids. In rev-vdW-DF2's tests of this slab with Cl, CO and an adatom, a finer k-mesh than the energies' moved an energy of adsorption by up to 0.03 eV (1.6%), and more held layers by 0.07 eV (4.1%), where the percentages are of those energies' mean size.", "method": "Plane-wave PAW DFT. rev-vdW-DF2 made the structures and vibrations, from starts that learned potentials proposed, and r²SCAN+rVV10, optB88-vdW and RPBE are single points on those structures. optB88-vdW is close kin to rev-vdW-DF2, so their agreement shows little, and RPBE has no dispersion, so it binds large fragments too weakly. A star marks what is adsorbed. Each fragment is alone in its cell on a clean face, where a film that grows is crowded and rough. Energies are electronic, with no zero-point energy unless they say so. The slab is Ir48Si48, with its lowest 48 atoms held, in a cell of 1.57 nm² by 27.5 Å, with a dipole correction. Its k-mesh is 2×2 shifted for structures and 2×2 shifted for energies, which are extrapolated from a Gaussian smearing of 0.2 eV. Each energy had a search for lower electronic states. rev-vdW-DF2's also tested for a magnet, and the other methods have spin only where it found one. Free molecules and solids were relaxed in rev-vdW-DF2 too, in cells and meshes of their own, and each method has one cutoff for them and the slab. Atoms count as bonded within 1.22 times the sum of their covalent radii plus 0.1 Å, and hollows of different stacking aren't told apart. Wavenumbers are with the slab held still, so by the reduced mass the stretch of a bond to one of its atoms is too low, by up to about half where that atom is much the lighter.", "search": "The learned potential PET-MAD relaxed 112 starts, which were made by bringing the free molecule down onto the face, so a form that lies behind a barrier isn't among them. It then tried 96 changes to the lowest. Another learned potential relaxed 144 more starts. DFT relaxed 5 of the proposed structures.", "known_errors": ["Against 9 binding energies of H, O and small molecules on Ru, Rh and Ir, derived from measurements, the mean absolute error was 0.33 eV (29% of the mean size) in rev-vdW-DF2, 0.49 (43%) in r²SCAN+rVV10, 0.33 (29%) in optB88-vdW and 0.29 (25%) in RPBE. In rev-vdW-DF2, all of them were too strong. RPBE's error is mostly that of NH₃ and two alkanes, which it binds too weakly or not at all. In rev-vdW-DF2, 7 differences between them of over 0.2 eV (0.61 on average) were 25% off, and 100% had the right sign. So rev-vdW-DF2 missed our pass mark (0.2 eV and 25%, with differences under 50% off and 85% right in sign). Trends between faces are barely tested. No measured case had a halogen, a precursor or a large ligand, or was on Mo or a compound.", "A random 75 early fragments were searched again, about three times as hard and from another seed. In rev-vdW-DF2 that found a state over 0.1 eV lower (3% of a mean formation energy) in 6 of them, by at most 0.8 eV. The larger ones among them had had about 50 to 65 starts on PET-MAD, where later ones have 112."], "adsorption_energy_eV": {"reaction": "SiClI3(g) → SiClI3*", "rev-vdW-DF2": -0.89, "r²SCAN+rVV10": -0.95, "optB88-vdW": -0.97, "RPBE": 0.33, "range": "1.30 eV, 166% of their mean size (0.08 eV without RPBE)", "signs": "differ, but only by RPBE's"}, "formation_energy_eV": {"reaction": "HCl(g) + SiH4(g) + 3 HI(g) → SiClI3* + 4 H2(g)", "rev-vdW-DF2": -3.65, "r²SCAN+rVV10": -3.81, "optB88-vdW": -3.8, "RPBE": -2.07, "range": "1.74 eV, 52% of their mean size (0.16 eV without RPBE)", "signs": "agree"}, "desorption": {"about": "Whole, by detailed balance with an ideal gas, assuming that every collision sticks with no barrier, on 15 sites a nm². It may react sooner. The adsorbate's atoms vibrate harmonically on a rigid slab, with imaginary modes and those under 50 cm⁻¹ raised to that, which understates the entropy of what is loosely bound.", "°C": [200, 300, 400], "rev-vdW-DF2_zero_point_change_on_adsorbing_eV": 0.01, "free_energy_of_adsorption_at_10_Pa_eV": {"rev-vdW-DF2": [0.44, 0.7, 0.96], "r²SCAN+rVV10": [0.38, 0.64, 0.9], "optB88-vdW": [0.36, 0.62, 0.88]}, "log10_rate_constant_per_s": {"rev-vdW-DF2": [8.2, 9.7, 10.7], "r²SCAN+rVV10": [7.6, 9.2, 10.2], "optB88-vdW": [7.4, 9.0, 10.1], "range": [0.8, 0.7, 0.6]}, "unbound_at_this_structure_or_too_weakly_bound_for_a_rate_in": ["RPBE"]}, "in_rev-vdW-DF2": {"bonded": "I to 1 Si; I to 1 Ir", "bonds_to_the_slab_Å": {"I3–Si(s)": [3.02], "I5–Ir(s)": [2.92]}, "own_bonds_Å": {"Cl1–Si2": 2.06, "Si2–I3": 2.51, "Si2–I4": 2.46, "Si2–I5": 2.54}, "bader_charge_e": 0.07, "bader_charges_e": {"Cl1": -0.71, "Si2": 1.65, "I3": -0.32, "I4": -0.38, "I5": -0.17}, "work_function_eV": {"clean": 4.95, "with_it": 4.63}, "d_band_centre_of_the_bonded_atoms_when_clean_eV": -2.14, "largest_move_of_a_slab_atom_Å": 0.13, "wavenumbers_cm-1": "12 16 24 29 33 51 65 70 91 96 109 163 332 362 522", "structure_Å": "Cl1 0.00 0.00 5.64; Si2 -0.13 -0.48 3.63; I3 2.05 -1.53 2.96; I4 -1.94 -2.12 3.29; I5 -0.53 1.52 2.13; Si(s) 1.50 -1.11 0.01; Ir(s) 0.76 1.15 -0.47"}, "doubts": ["Some of these results are doubtful; see the notes after them."], "notes_on_the_results": {"doubts": ["In DFT 4 of its 5 starts didn't stay whole, and the lowest of those became SiClI2* + I*, so this minimum may be a high and short-lived one, whose energy is no guide to how strongly the face binds it."]}, "run_times": ["a search for a fragment's poses with the learned potential PET-MAD (101 atoms): 611 s on 16 vCPUs (Intel Xeon).", "relaxations with a learned potential, and not DFT (101 atoms): 18 s on one shared H100.", "rev-vdW-DF2 relaxation of a slab, 6 runs (96 to 101 atoms): 55 to 623 s each on 16 vCPUs (AMD EPYC, Intel Xeon).", "rev-vdW-DF2 single point on a slab, with a search for lower electronic states, 3 runs (96 to 101 atoms): 26 to 369 s each on 16 vCPUs (AMD EPYC).", "r²SCAN+rVV10 single point on a slab, with a search for lower electronic states, 2 runs (96 to 101 atoms): 161 to 317 s each on 16 vCPUs (AMD EPYC, Intel Xeon).", "optB88-vdW single point on a slab, with a search for lower electronic states, 2 runs (96 to 101 atoms): 31 to 45 s each on 16 vCPUs (AMD EPYC).", "RPBE single point on a slab, with a search for lower electronic states, 2 runs (96 to 101 atoms): 26 to 65 s each on 16 vCPUs (AMD EPYC, Intel Xeon).", "rev-vdW-DF2 force constants of an adsorbate by finite differences in the DFT code (101 atoms): 654 s on 16 vCPUs (AMD EPYC)."]}